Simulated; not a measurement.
{"formula": "Hg5Sb2Br5", "space_group": "P-1", "property": "Mössbauer parameters", "of": {"nucleus": "121Sb"}, "method": {"name": "r²SCAN+rVV10", "program": "dft", "known_error": "In our tests its isomer shifts missed 16 measured ones by 0.5 mm/s on average, and its quadrupole couplings missed 83 measured ones of various elements, three of them Sb's, by 10% in the median."}, "notes": ["The parameters are for atoms at rest. Velocities are for the γ ray of 37.13 keV. The coupling is eQVzz, for the ground level's tabulated quadrupole moment Q of −543 mb (Stone, IAEA, INDC(NDS)-0833, 2021).", "The isomer shift is against InSb, from the density at the nucleus by a straight line that is fitted to the measured shifts of 16 sites. In our tests that line put InSb itself at +0.47 mm/s, and not at zero. How well it ranks similar crystals hasn't been tested.", "Spin–orbit coupling is left out, which can move the gradients at and beside Hg and Sb. In our tests it moved some heavy elements' by next to nothing, and Bi's in Bi₂Se₃ by over half."], "caution": "The crystal's structure or ground state is in some doubt; see the notes after the results.", "structure": {"cell": {"a": 6.325, "b": 6.709, "c": 9.588, "alpha": 66.56, "beta": 79.65, "gamma": 76.77}, "sites": [["Hg", "1a", 0, 0, 0], ["Hg", "2i", 0.0447, 0.4736, 0.3595], ["Hg", "2i", 0.3841, 0.929, 0.3181], ["Sb", "2i", 0.1149, 0.2597, 0.1314], ["Br", "1h", 0.5, 0.5, 0.5], ["Br", "2i", 0.2257, 0.9683, 0.6365], ["Br", "2i", 0.4501, 0.3284, -0.0864]], "relaxed_in": "r²SCAN+rVV10", "starting_structure": "a calculated one from the Alexandria database"}, "values": {"sites": {"Sb": {"isomer_shift_mm_per_s": -3.76, "quadrupole_coupling_mm_per_s": -17.52, "Vzz_1e21_V_per_m2": 40.0, "asymmetry": 0.03, "Vzz_axis": "towards a neighbouring Br"}}}, "ground_state": {"method": "r²SCAN+rVV10", "program": "dft", "energy_above_hull_meV_per_atom": 112, "magnetic_order": "none"}, "notes_on_the_results": {"notes": ["By Löwdin's projections, Sb's valence shell holds 1.89 s and 3.15 p electrons, of which the p orbital along the axis of Vzz holds 0.70 electrons, and the two across it 1.22 each on average. These counts move charge from anions to cations, so they compare only between sites with like neighbours, and to about 0.03 electron. In our tests such counts followed large changes of a gradient, but not always those of about 10%. In a few test crystals an s electron was worth about −19 mm/s of shift, and a p electron +1.", "The remaining notes are on the crystal's structure and ground state.", "The crystal's relaxation moved far from the starting structure."]}, "run_times": {"this_property": ["r²SCAN+rVV10 single point with electric field gradients, 2 runs (12 atoms): 22 s (540 k-points) and 28 s (270 k-points) on 16 vCPUs.", "r²SCAN+rVV10 single point (12 atoms, 270 k-points): 55 s on 16 vCPUs (Intel Xeon).", "Together these used 28 vCPU-minutes."]}}